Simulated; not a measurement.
{"formula": "CuZn2F8", "space_group": "C2/m", "property": "magnetic ordering temperature, exchange couplings and magnons", "method": {"name": "r²SCAN linear response, with a classical Monte Carlo", "program": "The DFT code and UppASD 6.0.2", "known_error": "Our tests had too few crystals with such spins to give its error, but a weak ferromagnet's temperature can be over ten times too high."}, "notes": ["These values belong to the calculated collinear order, which may well not be the real one, and another order would have others.", "The spins are turned slightly, with all the electrons free to relax, and the energy is mapped on E = −Σ J e·e over pairs of unit vectors, so a positive J favours parallel spins.", "The response is on a k-mesh of 720 points, with 122 empty bands and a smearing of 0.1 eV.", "The Curie–Weiss temperature is much rougher than an ordering temperature, and can have the wrong sign where couplings compete.", "The remaining notes are on the crystal's structure and ground state.", "Without a U, r²SCAN can turn an insulating oxide or halide with moments into a metal.", "r²SCAN can give a metal moments that are too large, or that the real one lacks, and can choose the wrong order."], "caution": "Some of these results are doubtful; see the notes after them.", "structure": {"cell": {"a": 8.801, "b": 6.475, "c": 4.318, "beta": 90.92}, "sites": [["Cu", "2a", 0, 0, 0], ["Zn", "4i", 0.3754, 0, 0.7455], ["F", "4i", 0.1607, 0, 0.7293], ["F", "4i", 0.4034, 0, 0.26], ["F", "8j", 0.1077, 0.203, 0.2173]], "relaxed_in": "r²SCAN", "starting_structure": "a calculated one from the Alexandria database"}, "values": {"curie_temperature_K": null}, "ground_state": {"method": "r²SCAN", "program": "dft", "energy_above_hull_meV_per_atom": 71, "magnetic_order": "ferromagnetic", "kind_of_order_is_decided_in_this_method": false}, "notes_on_the_results": {"notes": ["This response gave KCuF₃ over four times its measured temperature, so for a fluoride with spins on Cu none of the figures below is given as a value.", "An oxide or a halide without a gap is often a false metal, whose couplings can be far from the real crystal's.", "In this calculation it is a metal. Its spins are Cu 1.00 μB, with what they induce around them.", "The chief couplings in meV, each with the first atom's number of such neighbours: Cu–Cu +0.23 (2 at 4.32 Å), +11.3 (4 at 5.46 Å), +15.8 (2 at 6.47 Å).", "All of one atom's couplings add up to: Cu +77.4 meV. The model fades them out between 7 and 14 Å, and each sum is of the faded ones, though the chief couplings are given whole.", "In the model this order is stable against every small turn, so no spiral, canting or other order lies lower.", "In a classical Monte Carlo (UppASD) it orders at 184 K, against 300 K in mean field. Moments this small change their size as they turn, which the model leaves out, so the temperatures may be wrong by a factor of two or more. The Curie–Weiss temperature is +300 K.", "Magnons, by UppASD's linear spin-wave theory without anisotropy: their band is 236 meV wide, and the stiffness D of ħω = Dq² is 412 meV Å², the geometric mean of three principal values that run from 47 to 1800. That is an exchange stiffness A of 1.3 pJ/m. The higher magnons would be broadened by the electrons' spin flips. The model holds these small moments at a fixed size, so its magnons may be far off.", "The remaining notes are on the crystal's structure and ground state.", "The magnetic order is undecided, since the lowest states are too close to rank with confidence.", "The ground state's Fermi level lies about 0.4 eV below a gap of about 0.7 eV, with 1 hole between them for every 11 atoms."]}, "run_times": {"this_property": ["r²SCAN single point (11 atoms, 120 k-points, spin-polarised, light settings): 16 s on 4 vCPUs (AMD EPYC).", "r²SCAN single point with exchange couplings (11 atoms, 720 k-points, spin-polarised): 14 min on 16 vCPUs (AMD EPYC).", "UppASD, classical Heisenberg Monte Carlo temperature scan with the model's ground state and spin waves (1 spin and 48 couplings per cell, supercells of some thousands of spins): 25 s on 16 vCPUs (AMD EPYC).", "Together these used 3.9 vCPU-hours."]}}